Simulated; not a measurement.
{"film": "amorphous ZrSiO₄", "gas": "He", "method": "Plane-wave PAW DFT in VASP 6.6.1, at Γ, in fixed periodic cells with one neutral molecule or atom of the gas. The learned potential PET-MAD-S 1.6, with D3, proposed the sites and paths, and chose the optimiser's steps. Any structure here was then relaxed on r²SCAN+rVV10's own forces, with a cutoff of 400 eV and VASP's standard PAW datasets for most non-metals. Those settings also gave the vibrations, and leave multiple bonds such as N₂'s about 1% too long. Energies are single points at those structures, with more accurate datasets and a cutoff of 600 eV, in r²SCAN+rVV10, rev-vdW-DF2, PBE0-D3(BJ) and r²SCAN. The last lacks long-range dispersion, and any of them may prefer another site or path than the first's. Spin is assumed to be absent. Energies have no zero-point or thermal term, unless they say so.", "cells": "The film is modelled by 6 periodic cells, with no surface, which were chosen from 8 for a low energy, a wide gap and few dangling bonds. First the learned potential PET-MAD-S 1.6 quenched them from the melt at a median of about 70 K/ps, with springs to keep hot anions from pairing. r²SCAN, in an earlier build of our DFT code, then aged each by keeping whichever of over 100 local disturbances lowered it, and r²SCAN+rVV10 relaxed it to zero stress. This case tried 5 of them, with their atoms relaxed again in VASP.", "check_against_measurements": "This case is in the looser set, which missed. r²SCAN+rVV10's medians, with zero-point energy, were compared with measurements by marks that were set beforehand. Plain, melt-quenched amorphous SiO₂ passes, against silica glass. For He, Ne, H₂, O₂, Ar and N₂ the barriers to diffusion are off by 0.11 eV (14%) on average, and the permeabilities, at 200 to 1,000 °C, by a factor of 5. With Kr too, the permeabilities' activation energies are off by 0.16 eV (19%). Ar's barriers are too high, and O₂'s and N₂'s too low. SiO₂ of ordinary density that was built by bond switching is too open: its permeabilities are about 30 times too high, and their activation energies just miss their mark of 25%. A looser set of four barriers to diffusion, whose real films may differ from these cells, is off by 44%, and misses its mark of 35%. He's in amorphous ZrSiO₄ is within 1%, and water's is too low by under 10% in SiO₂ and by about a quarter in porous SiCOH, but H₂'s in hydrogenated carbon is six times too high. Against membranes that probably have pores or defects, with no mark, the activation energies of He and H₂ in SiC:H are six to eight times too high, and in the most methylated SiCOH, He's is about 20% too high and CO₂'s a third of the measured one. So a deposited film may pass a gas far more easily than these cells do.", "known_errors": "These are of the barrier to permeation in r²SCAN+rVV10, with percentages of the values' mean size. A case's cells scatter by 0.42 eV (37%) on average, as a standard deviation, so a median of five is itself rough. In cells of 22 films, nearly all of light elements, eight k-points or single points in a second code (our DFT code) each moved it by under 0.01 eV (under 1%) on average. Relaxing at the final settings moved it by 0.02 eV (1%), mostly through one cell that fell by a fifth. In the learned potential, eight copies of the cell with one molecule lowered it by 0.04 eV (3%) on average, and by up to 0.12 eV, in the 20 that converged. A harder search from another seed gave the same value, to 0.03 eV, in 24 of 28 cells, a lower one in two, a higher one in one, and no path in one. ", "film_alone": {"atoms_in_a_cell": {"O": 72, "Si": 18, "Zr": 18}, "density_g_per_cm3": 3.84, "median_gap_at_Γ_eV": {"r²SCAN+rVV10": 4.34, "rev-vdW-DF2": 3.85, "PBE0-D3(BJ)": 6.26, "r²SCAN": 4.35}}, "definitions": "A cell's path is the lowest that was found on which the gas can go on without end, in any one direction, through the periodic film. A window is a narrow place between two voids, and a top is a maximum of the energy along a path. The barrier to permeation is the highest top's energy minus the free gas's, and is negative where the whole path lies below that. The barrier to diffusion is that top's energy minus the cell's lowest site's, for a gas that has come to equilibrium among the sites. The gas has to stay whole, with no new covalent bond, though it may bind to a metal's ion, and H₂O, NH₃, HF and H₂ to any cation. Nothing here includes pinholes, cracks, grain boundaries, pores wider than a cell or transport after a reaction, any of which can carry far more in a real film. The potential searched the windows, dropping any hop in which the gas reacts, and it alone shows that a path joins up. DFT converged those of its tops that could be the highest, and their rivals, and then relaxed to both sides of the highest. A ring is a loop of the film's bonds at that top. The gas is followed in straight lines from the top to the minima on both sides, and may cross the smallest ring well before or after the top, which counts only if that ring is still whole. A larger ring is also named if one was found around the gas at the top. A top's lowest vibration is taken for the one along the path, and is left out. The gas's vibrations are harmonic, with the film held. One whose force constant is negative or under 0.05 eV/Å² is listed as soft, and is raised to that wherever it's used. The film's strain energy is that of its atoms as they stand, with the gas taken away, minus the relaxed film's. Two of the film's atoms count as bonded up to 0.33 Å beyond their covalent radii's sum, but not a metal to a metal, Si or Ge, nor two cations that only share an edge. A bond is listed as broken or made only if their distance also changes by more than 0.5 Å.", "cells_with_a_value": 5, "median_barrier_to_permeation_eV": {"r²SCAN+rVV10": 0.69, "rev-vdW-DF2": 0.77, "PBE0-D3(BJ)": 0.68, "r²SCAN": 0.74}, "methods_with_dispersion_agree_on_that": {"on_the_sign": true, "spread_eV": 0.09, "as_a_percent_of_r²SCAN+rVV10's": 13}, "median_barrier_to_diffusion_eV": {"r²SCAN+rVV10": 0.69, "rev-vdW-DF2": 0.75, "PBE0-D3(BJ)": 0.72, "r²SCAN": 0.7}, "r²SCAN+rVV10's_medians_with_the_gas's_zero-point_energy_eV": {"permeation": 0.76, "diffusion": 0.73}, "rough_permeability": {"about": "By transition-state theory at each cell's highest top alone: (kT/h) × (q_top/q_gas) × exp(−E/kT) × L²/(3V) ÷ RT. E is the barrier to permeation with no zero-point energy, L the path's repeat and V the cell's volume. q_top is the partition function of the gas's vibrations there, less the lowest, and q_gas the free ideal gas's in a unit volume, both from the bottoms of their wells. Every method takes r²SCAN+rVV10's vibrations. For a dilute gas, the flux through a film is this times the difference in pressure, divided by the thickness. It leaves out other paths and tops, tunnelling, the film's own motion and any change in the film on heating. It's therefore uncertain by a power of ten at best, and by many where the barrier is high, the film is cold or the cells differ.", "median_log10_of_mol_per_m_s_Pa": {"25 °C": {"r²SCAN+rVV10": -25.4, "rev-vdW-DF2": -26.8, "PBE0-D3(BJ)": -25.5, "r²SCAN": -26.3}, "200 °C": {"r²SCAN+rVV10": -20.9, "rev-vdW-DF2": -21.7, "PBE0-D3(BJ)": -21.0, "r²SCAN": -21.4}, "400 °C": {"r²SCAN+rVV10": -18.6, "rev-vdW-DF2": -19.1, "PBE0-D3(BJ)": -18.7, "r²SCAN": -19.0}, "900 °C": {"r²SCAN+rVV10": -16.3, "rev-vdW-DF2": -16.5, "PBE0-D3(BJ)": -16.4, "r²SCAN": -16.6}}, "r²SCAN+rVV10's_in_each_cell": {"25 °C": [-25.4, -29.2, -31.4, -24.9, -21.8], "200 °C": [-20.9, -23.3, -24.8, -20.6, -18.6], "400 °C": [-18.6, -20.3, -21.4, -18.5, -17.0], "900 °C": [-16.2, -17.3, -18.0, -16.3, -15.4]}}, "by_cell": {"cell 1": {"search": "The potential tried 72 windows and relaxed 21 hops among 25 sites, in 10,258 force calls. The path repeats after 16.2 Å. DFT was run at 4 of its 9 tops, and at 2 of rival paths.", "highest_top": {"energy_above_the_free_gas_eV": {"r²SCAN+rVV10": 0.69, "rev-vdW-DF2": 0.77, "PBE0-D3(BJ)": 0.63, "r²SCAN": 0.74}, "r²SCAN+rVV10": {"it_is": "a converged saddle", "zero-point_energy_above_the_free_gas's_eV": 0.07, "gas's_wavenumbers_per_cm": [440, 640], "nearest_contacts_Å": "He···O 2.18, He···O 2.20, He···O 2.26, He···O 2.31, He···Si 2.47, He···Si 2.54", "gas's_Bader_charge": -0.03, "from_its_centre_to_the_untouched_film's_nearest_atom_Å": 1.96, "film's_largest_move_Å": "O 0.25", "film's_strain_energy_eV": 0.15, "film's_bonds_changed": "none", "film's_atoms_within_4_Å_of_that_centre": "O -1.65 -1.23 -0.71; O 1.54 1.42 0.65; O -0.57 1.87 -1.13; O 0.50 -1.96 1.11; Si -0.81 -2.33 0.13; Si 0.76 2.38 -0.42; Zr 1.40 -0.23 2.17; O -0.33 0.31 2.98; Si -1.21 1.83 -2.62; O -0.30 -3.35 -1.04; O -1.86 -2.75 1.30; O 0.42 3.58 0.67; Zr -2.35 -1.22 -2.55; O -2.36 0.76 -2.72; O 1.83 2.93 -1.44; O 3.32 -0.59 1.70; O -0.60 -1.34 -3.53; O 2.29 -2.33 -2.07"}}, "barrier_to_diffusion_eV": {"r²SCAN+rVV10": 0.69, "rev-vdW-DF2": 0.75, "PBE0-D3(BJ)": 0.63, "r²SCAN": 0.69}, "the_step_across_that_top_in_r²SCAN+rVV10": {"gas's_move_Å": 4.5, "film's_largest_move_Å": 0.1, "smallest_ring_found_that_the_gas_passes_through": "Zr₂Si₃O₅", "top_above_the_minima_on_its_two_sides,_at_the_relaxations'_settings_eV": [0.7, 0.68]}}, "cell 2": {"search": "The potential tried 73 windows and relaxed 20 hops among 23 sites, in 11,503 force calls. The path repeats after 11.0 Å. DFT was run at 2 of its 3 tops, and at 0 of rival paths.", "highest_top": {"energy_above_the_free_gas_eV": {"r²SCAN+rVV10": 0.9, "rev-vdW-DF2": 0.98, "PBE0-D3(BJ)": 0.85, "r²SCAN": 0.95}, "r²SCAN+rVV10": {"it_is": "a converged saddle", "zero-point_energy_above_the_free_gas's_eV": 0.06, "gas's_wavenumbers_per_cm": [240, 730], "nearest_contacts_Å": "He···O 2.08, He···O 2.12, He···O 2.33, He···Si 2.51, He···Si 2.62, He···O 2.65", "gas's_Bader_charge": -0.03, "from_its_centre_to_the_untouched_film's_nearest_atom_Å": 1.59, "film's_largest_move_Å": "O 0.50", "film's_strain_energy_eV": 0.36, "film's_bonds_changed": "none", "film's_atoms_within_4_Å_of_that_centre": "O 1.64 1.06 -0.73; O -1.57 -0.75 1.22; O -0.85 -1.73 -1.30; Si -1.54 -1.98 0.16; Si 0.97 2.42 -0.27; O 0.16 2.38 1.17; Si 2.07 0.20 -2.02; O -0.37 2.79 -1.13; O 1.48 -0.55 2.65; O 0.80 -0.10 -2.99; O -0.56 -2.98 1.00; O 2.64 -1.17 -1.37; Zr -0.20 -1.59 2.79; Si -0.42 -2.92 -2.28; O -1.13 0.20 3.60; O -2.95 1.68 1.67; Zr -1.80 3.28 0.69; O -2.99 -2.56 -0.11; Si 2.77 0.44 2.82; Zr -3.06 -0.03 2.57"}}, "barrier_to_diffusion_eV": {"r²SCAN+rVV10": 0.94, "rev-vdW-DF2": 1.03, "PBE0-D3(BJ)": 0.9, "r²SCAN": 0.94}, "the_step_across_that_top_in_r²SCAN+rVV10": {"gas's_move_Å": 4.6, "film's_largest_move_Å": 0.1, "smallest_ring_found_that_the_gas_passes_through": "Zr₃Si₄O₇", "top_above_the_minima_on_its_two_sides,_at_the_relaxations'_settings_eV": [0.95, 0.64]}}, "cell 3": {"search": "The potential tried 72 windows and relaxed 25 hops among 20 sites, in 11,572 force calls. The path repeats after 10.9 Å. DFT was run at 2 of its 6 tops, and at 0 of rival paths.", "highest_top": {"energy_above_the_free_gas_eV": {"r²SCAN+rVV10": 1.01, "rev-vdW-DF2": 1.07, "PBE0-D3(BJ)": 1.01, "r²SCAN": 1.08}, "r²SCAN+rVV10": {"it_is": "a converged saddle", "zero-point_energy_above_the_free_gas's_eV": 0.07, "gas's_wavenumbers_per_cm": [480, 700], "nearest_contacts_Å": "He···O 2.10, He···O 2.14, He···O 2.22, He···O 2.27, He···O 2.28, He···Si 2.50", "gas's_Bader_charge": -0.04, "from_its_centre_to_the_untouched_film's_nearest_atom_Å": 1.8, "film's_largest_move_Å": "O 0.39", "film's_strain_energy_eV": 0.23, "film's_bonds_changed": "none", "film's_atoms_within_4_Å_of_that_centre": "O 1.50 -1.47 0.09; O -1.71 0.50 1.17; O -1.62 -1.14 -1.00; O 1.37 0.62 -1.70; O 0.53 2.20 0.29; Si 2.23 -0.55 -0.97; Si -2.53 -0.21 0.00; Si 1.03 2.17 -1.24; Zr -0.61 1.89 1.93; O 0.87 -0.96 2.70; Si -1.64 -2.74 -1.20; O -3.29 0.95 -0.83; O 3.52 0.23 -0.23; O -0.08 2.73 -2.29; Zr 2.21 -2.17 1.87; O 2.64 -1.47 -2.28; O -3.46 -1.37 0.75; O -0.42 -3.25 -2.10; O -0.77 0.71 3.78; O -1.62 -3.59 0.22"}}, "barrier_to_diffusion_eV": {"r²SCAN+rVV10": 0.98, "rev-vdW-DF2": 1.01, "PBE0-D3(BJ)": 0.98, "r²SCAN": 0.99}, "the_step_across_that_top_in_r²SCAN+rVV10": {"gas's_move_Å": 5.3, "film's_largest_move_Å": 0.3, "smallest_ring_found_that_the_gas_passes_through": "Zr₂Si₃O₅", "larger_ring_found_around_the_gas_at_the_top": "Zr₂Si₄O₆", "top_above_the_minima_on_its_two_sides,_at_the_relaxations'_settings_eV": [0.86, 0.66]}}, "cell 4": {"search": "The potential tried 74 windows and relaxed 33 hops among 25 sites, in 13,250 force calls. The path repeats after 10.9 Å. DFT was run at 5 of its 7 tops, and at 2 of rival paths.", "highest_top": {"energy_above_the_free_gas_eV": {"r²SCAN+rVV10": 0.64, "rev-vdW-DF2": 0.69, "PBE0-D3(BJ)": 0.68, "r²SCAN": 0.71}, "r²SCAN+rVV10": {"it_is": "a converged saddle", "zero-point_energy_above_the_free_gas's_eV": 0.06, "gas's_wavenumbers_per_cm": [360, 640], "nearest_contacts_Å": "He···O 2.15, He···Si 2.29, He···O 2.30, He···O 2.32, He···O 2.40, He···Si 2.48", "gas's_Bader_charge": -0.03, "from_its_centre_to_the_untouched_film's_nearest_atom_Å": 1.99, "film's_largest_move_Å": "O 0.17", "film's_strain_energy_eV": 0.13, "film's_bonds_changed": "none", "film's_atoms_within_4_Å_of_that_centre": "O -1.03 0.57 1.80; Si 0.78 -0.53 -2.08; O 1.05 -1.74 -1.08; O 1.40 0.88 -1.64; O -1.70 -1.68 -0.26; Si -0.21 1.96 1.51; O -0.82 -0.42 -2.43; O 1.38 1.88 1.24; O -0.69 2.78 0.17; O 1.90 -1.70 1.42; Zr -2.19 -1.32 1.64; Si 2.19 -2.27 -0.07; Zr 1.83 2.69 -0.73; O -0.57 -1.85 2.84; O -3.44 -0.07 0.45; Zr -3.03 -0.72 -1.63; Zr 1.34 -1.23 3.31; O 1.20 -1.01 -3.63"}}, "barrier_to_diffusion_eV": {"r²SCAN+rVV10": 0.68, "rev-vdW-DF2": 0.74, "PBE0-D3(BJ)": 0.72, "r²SCAN": 0.7}, "the_step_across_that_top_in_r²SCAN+rVV10": {"gas's_move_Å": 2.5, "film's_largest_move_Å": 0.2, "smallest_ring_found_that_the_gas_passes_through": "Zr₃Si₂O₅", "top_above_the_minima_on_its_two_sides,_at_the_relaxations'_settings_eV": [0.27, 0.04]}}, "cell 5": {"search": "The potential tried 72 windows and relaxed 19 hops among 22 sites, in 7,706 force calls. The path repeats after 11.8 Å. DFT was run at 1 of its 6 tops, and at 0 of rival paths.", "highest_top": {"energy_above_the_free_gas_eV": {"r²SCAN+rVV10": 0.47, "rev-vdW-DF2": 0.54, "PBE0-D3(BJ)": 0.45, "r²SCAN": 0.53}, "r²SCAN+rVV10": {"it_is": "a converged saddle", "zero-point_energy_above_the_free_gas's_eV": 0.06, "gas's_wavenumbers_per_cm": [320, 580], "nearest_contacts_Å": "He···O 2.22, He···O 2.24, He···O 2.38, He···O 2.38, He···Si 2.52, He···Si 2.70", "gas's_Bader_charge": -0.02, "from_its_centre_to_the_untouched_film's_nearest_atom_Å": 2.05, "film's_largest_move_Å": "O 0.20", "film's_strain_energy_eV": 0.1, "film's_bonds_changed": "none", "film's_atoms_within_4_Å_of_that_centre": "O 0.49 0.52 -2.10; O -1.04 -0.46 1.93; O 0.24 2.36 -0.11; O 0.56 -2.26 0.49; Si 0.06 -1.66 1.90; Si 0.30 2.09 -1.69; Si 1.80 -0.34 -2.50; O 2.82 -0.60 -1.27; O -0.92 -1.90 -2.46; O -3.03 -0.50 -1.43; O 1.30 -1.30 2.87; O 1.58 1.98 2.63; O -1.02 2.61 -2.50; Zr 1.01 3.43 1.39; O 1.59 2.89 -2.21; Zr -2.72 -0.19 2.89; O -0.80 -2.88 2.65"}}, "barrier_to_diffusion_eV": {"r²SCAN+rVV10": 0.45, "rev-vdW-DF2": 0.49, "PBE0-D3(BJ)": 0.42, "r²SCAN": 0.45}, "the_step_across_that_top_in_r²SCAN+rVV10": {"gas's_move_Å": 5.1, "film's_largest_move_Å": 0.1, "smallest_ring_found_that_the_gas_passes_through": "Zr₅Si₄O₉", "top_above_the_minima_on_its_two_sides,_at_the_relaxations'_settings_eV": [0.44, 0.38]}}}, "run_times": ["r²SCAN+rVV10 relaxation and vibrations of the free gas, in VASP (1 atoms): 45 s on 16 vCPUs (AMD EPYC).", "single points in r²SCAN+rVV10, then rev-vdW-DF2, then r²SCAN, then PBE0-D3(BJ), in VASP, 16 runs (1 to 109 atoms): 185 to 3,668 s each on 16 vCPUs (AMD EPYC, Intel Xeon).", "r²SCAN+rVV10 relaxation of the film alone, in VASP, 7 runs (108 atoms): 250 to 755 s each on 16 vCPUs (AMD EPYC, Intel Xeon).", "the search for sites and paths with the learned potential PET-MAD-S 1.6, 5 runs (109 atoms): 1,380 to 1,938 s each on 16 vCPUs (AMD EPYC).", "r²SCAN+rVV10 relaxation of the gas at a site, in VASP, 18 runs (109 atoms): 173 to 523 s each on 16 vCPUs (AMD EPYC, Intel Xeon).", "r²SCAN+rVV10 search for the saddle at a top, in VASP, 18 runs (109 atoms): 352 to 1,048 s each on 16 vCPUs (AMD EPYC, Intel Xeon).", "r²SCAN+rVV10 relaxations from both sides of the highest top, in VASP, 5 runs (109 atoms): 1,171 to 2,807 s each on 16 vCPUs (AMD EPYC, Intel Xeon).", "single points in r²SCAN+rVV10, in VASP, 10 runs (108 atoms): 273 to 580 s each on 16 vCPUs (AMD EPYC, Intel Xeon).", "r²SCAN+rVV10 vibrations of the gas in the held film, in VASP, 10 runs (109 atoms): 327 to 621 s each on 16 vCPUs (AMD EPYC, Intel Xeon)."]}